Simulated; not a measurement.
{"formula": "Ba2Ag5Al3", "space_group": "Ibam", "property": "plasma frequency and Fermi velocity", "method": {"name": "r²SCAN", "program": "The DFT code and BoltzTraP2 26.3.1", "known_error": "In our tests on 28 metals, its plasma frequencies missed the measured ones by 13% in the median and were mostly too high, most of all in the magnets Fe and FeSn, at 1.7 and 2.6 times the measured."}, "notes": ["BoltzTraP2 interpolated the bands from 1408 irreducible k-points. The sums over the Fermi surface are at 300 K, without spin–orbit coupling. The plasma frequency is Drude's, unscreened. All electrons are taken to have one mean free path λ, which isn't calculated. Correlations that make electrons heavier are left out."], "structure": {"cell": {"a": 11.085, "b": 13.032, "c": 6.598}, "sites": [["Ba", "8j", 0.2327, 0.1326, 0], ["Ag", "4a", 0, 0, 0.25], ["Ag", "8g", 0, 0.276, 0.25], ["Ag", "8j", 0.1561, 0.3978, 0], ["Al", "4b", 0.5, 0, 0.25], ["Al", "8j", 0.1, 0.8639, 0]], "relaxed_in": "r²SCAN", "starting_structure": "a calculated one from the Alexandria database"}, "values": {"plasma_frequency_eV": 3.14, "rms_fermi_velocity_1e5_m_per_s": 4.29, "resistivity_times_mean_free_path_1e-16_ohm_m2": 23.8, "lowest_plasma_frequency_eV": 2.75, "highest_plasma_frequency_eV": 3.55, "resistivity_times_mean_free_path_along_best_axis_1e-16_ohm_m2": 18.8, "resistivity_times_mean_free_path_along_worst_axis_1e-16_ohm_m2": 32.6}, "ground_state": {"method": "r²SCAN", "program": "dft", "energy_above_hull_meV_per_atom": 98, "magnetic_order": "none"}, "notes_on_the_results": {"notes": ["The plasma frequency is 3.55 eV along c, 3.06 along b and 2.75 along a, with a root mean square of 3.14. On their own k-mesh, these sums have 0.49 states per eV and atom at the Fermi level.", "The resistivity times λ is 18.8 × 10⁻¹⁶ Ω m² along c, 23.6 along b and 32.6 along a, with a harmonic mean of 23.8."]}, "run_times": {"this_property": ["r²SCAN single point with band energies, 10 runs (20 atoms, 96 k-points): from 25 s (bands at 38 k-points) to 3.3 min (bands at 704 k-points) on 16 vCPUs, summing to 13 min.", "BoltzTraP2, band interpolation and Boltzmann transport, 5 runs (20 atoms, 10 bands): from 3 s (38 irreducible k-points) to 12 s (1,408 irreducible k-points) on 4 vCPUs (AMD EPYC), summing to 26 s.", "Together these used 3.5 vCPU-hours."]}}